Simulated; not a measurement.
{"material": "amorphous Ti₀.₈Y₀.₂O₁.₉ on monolayer WSe₂", "family": "amorphous insulators on monolayer channels", "design": {"channel": "WSe2", "host": "Ti", "guest": "Y", "share": 0.2, "nitrogen": 0}, "what": "one periodic stack of amorphous Ti₀.₈Y₀.₂O₁.₉ and monolayer WSe₂, with two interfaces", "formula": "Ti32W12Y8H8O80Se24", "method": "A stack is periodic, with one perfect trigonal prismatic sheet of 12 formula units between the two faces of a film of the insulator. The film was melted and quenched alone by the learned potential PET-MAD, with every mass set to 25 u, and four hydrogens on each face, which extra anions balance (two H₂O in an oxide). Restraints kept it within 21 Å, the anions apart, and each hydrogen on an anion near its face. That potential, with D3's dispersion, laid the sheet on the film and set the stack's height. Then r²SCAN+rVV10 relaxed its atoms for up to about eight steps at Γ, and r²SCAN at one other k-point lined up the sheet and the film's middle by the potentials at their atoms. The insulator's edges are medians over 6 cells of the glass alone, which PET-MAD quenched and r²SCAN relaxed. They are from PBE0 with 1/ε∞ of exact exchange, in one snapshot of PET-MAD's zero-point and 300 K vibrations. The sheet is cut from the 2H crystal, as r²SCAN+rVV10 relaxes that. Its edges are the free sheet's in HSE06, each moved as spin–orbit coupling moves r²SCAN's. The code is our DFT code, but for the crystal, the spin–orbit shifts and the glass's ε∞, which are VASP's.", "check_against_measurements": {"summary": "This method failed its check, against 20 barriers for holes by photoemission on MoS₂ and WS₂ of one or more layers. A change of insulator was 1.31 eV off (root mean square), where 0.5 was allowed and predicting no change gives 1.28. The values were 1.0 eV off, and the worst, one each of TiO₂ and ZnO, 2.5 eV. Three changes of channel on silica were 0.95 eV off, against 0.57. Six conduction edges by internal photoemission were from 0.4 eV too low to 1.4 eV too high. These figures are from before hydrogen was tethered to the anions in the melt. The channel's gap, which the barrier for electrons subtracts, is unchecked, as are the density, the permittivity and the bonds.", "properties": {}}, "caveats": ["The barriers rest on the dipoles of the film's faces, which the potential and the assumed amount of hydrogen set, and the standard errors leave that out. The potential feels no long-range field, and nothing keeps a film unpolarised. So a stack's barriers are for the film's middle, between faces whose own can differ by 2 eV. An insulator that is grown on a sheet may meet it quite differently, and its screening of the sheet's gap isn't included.", "A stack has a gap if r²SCAN gives it over 0.3 eV at its one k-point. The others are averaged in, and the mean is unsound if they are the majority.", "By our own rule, a cell is partly crystallised if its cations' strongest Bragg peak is over half a perfect crystal's. Glassy ones have 0.15 to 0.4 of it, and some lie between.", "The hybrid's gaps of these glasses can miss those of real films by about 2 eV either way. Silica's is 9.9 eV against a measured 8.9 (Afanas'ev and Stesmans, 2000).", "The quick quench leaves defects in some films, such as molecules of water, or silicon with under four anions."], "this_stack": {"electron_barrier_ev": 0.205, "hole_barrier_ev": 2.957, "r2scan_gap_at_one_k_point_ev": 1.556}, "mean_of_all_stacks": {"electron_barrier_ev": 0.251, "hole_barrier_ev": 2.912, "percent_with_a_gap": 100.0}, "partly_crystallised": false, "strongest_bragg_peak_of_the_cations": 0.21, "closest_pair_across_without_hydrogen": {"atoms": "Se–O", "angstrom": 3.05}, "hydrogens_on_no_anion": 0, "oxygens_with_two_or_more_hydrogens": 0, "quench_ps": 14.4, "structure_from_learned_potential": {"lattice_angstrom": [[11.424, 0.0, 0.0], [-5.712, 9.894, 0.0], [0.0, 0.0, 21.416]], "sites_fractional": [["W", 0.1895, 0.6822, 0.0756], ["Se", 0.8547, 0.3474, 0.9981], ["Se", 0.853, 0.3469, 0.1523], ["W", 0.355, 0.0142, 0.0755], ["Se", 0.0225, 0.6822, 0.9977], ["Se", 0.023, 0.6803, 0.1525], ["W", 0.1881, 0.1805, 0.0769], ["Se", 0.8559, 0.8486, 0.999], ["Se", 0.8571, 0.8477, 0.1546], ["W", 0.3556, 0.5152, 0.0767], ["Se", 0.0211, 0.1794, 0.9999], ["Se", 0.0219, 0.1822, 0.1547], ["W", 0.5218, 0.849, 0.0766], ["Se", 0.1894, 0.5148, 0.999], ["Se", 0.1878, 0.5147, 0.1537], ["W", 0.5215, 0.3474, 0.0755], ["Se", 0.1878, 0.0147, 0.9987], ["Se", 0.1893, 0.0141, 0.154], ["W", 0.6888, 0.6832, 0.0768], ["Se", 0.3543, 0.3477, 0.9987], ["Se", 0.3561, 0.3482, 0.1539], ["W", 0.8552, 0.0145, 0.0773], ["Se", 0.5219, 0.6828, 0.9998], ["Se", 0.5214, 0.682, 0.1542], ["W", 0.6871, 0.1803, 0.0752], ["Se", 0.356, 0.8485, 0.9978], ["Se", 0.3546, 0.8482, 0.1538], ["W", 0.8556, 0.5148, 0.0752], ["Se", 0.5209, 0.1808, 0.9973], ["Se", 0.5213, 0.1805, 0.1526], ["W", 0.0228, 0.848, 0.0762], ["Se", 0.6884, 0.5167, 0.9989], ["Se", 0.6892, 0.5159, 0.1521], ["W", 0.021, 0.3472, 0.0762], ["Se", 0.6893, 0.0136, 0.9984], ["Se", 0.6881, 0.0158, 0.1543], ["Y", 0.8358, 0.7107, 0.7115], ["O", 0.2993, 0.0294, 0.8511], ["O", 0.9027, 0.9827, 0.5979], ["O", 0.8257, 0.5102, 0.4974], ["O", 0.7003, 0.9468, 0.4707], ["O", 0.5478, 0.0619, 0.4607], ["O", 0.6699, 0.4395, 0.8536], ["Y", 0.0239, 0.8866, 0.5561], ["Ti", 0.4921, 0.9401, 0.5615], ["Ti", 0.2749, 0.4461, 0.7329], ["O", 0.9062, 0.66, 0.285], ["O", 0.6962, 0.5334, 0.3748], ["Ti", 0.7711, 0.4553, 0.3304], ["O", 0.6507, 0.6808, 0.643], ["O", 0.8094, 0.7655, 0.5203], ["O", 0.4069, 0.1082, 0.3035], ["O", 0.888, 0.916, 0.7431], ["O", 0.3858, 0.8202, 0.5017], ["Y", 0.7524, 0.2778, 0.4809], ["Ti", 0.5299, 0.4709, 0.8169], ["O", 0.1784, 0.8604, 0.6105], ["O", 0.5977, 0.1651, 0.688], ["Ti", 0.4814, 0.41, 0.4796], ["O", 0.5674, 0.848, 0.7106], ["Ti", 0.7317, 0.1847, 0.6375], ["Ti", 0.4795, 0.7048, 0.6562], ["O", 0.858, 0.1438, 0.3801], ["O", 0.3475, 0.5488, 0.3293], ["Ti", 0.2956, 0.1631, 0.8119], ["Ti", 0.5682, 0.4715, 0.6581], ["Ti", 0.2777, 0.2703, 0.6011], ["O", 0.9707, 0.4032, 0.4415], ["Y", 0.7237, 0.9907, 0.7803], ["O", 0.8221, 0.947, 0.8607], ["O", 0.7639, 0.1947, 0.8068], ["Ti", 0.0868, 0.3466, 0.4975], ["O", 0.7363, 0.4744, 0.6777], ["Ti", 0.8537, 0.7903, 0.2995], ["O", 0.3557, 0.2531, 0.5236], ["O", 0.688, 0.7049, 0.279], ["O", 0.1477, 0.1522, 0.8641], ["O", 0.4008, 0.8638, 0.6312], ["O", 0.7905, 0.3397, 0.5886], ["O", 0.8303, 0.7918, 0.3877], ["O", 0.3378, 0.9273, 0.7441], ["O", 0.9187, 0.4259, 0.2916], ["Ti", 0.8252, 0.5228, 0.5895], ["Ti", 0.1862, 0.7042, 0.6122], ["Ti", 0.0722, 0.5943, 0.7603], ["Ti", 0.238, 0.3542, 0.3595], ["O", 0.2912, 0.0582, 0.4293], ["O", 0.6484, 0.8681, 0.3661], ["O", 0.641, 0.4975, 0.5747], ["O", 0.4361, 0.5216, 0.5336], ["O", 0.4219, 0.513, 0.67], ["O", 0.909, 0.4526, 0.7851], ["Ti", 0.821, 0.6551, 0.4457], ["O", 0.1711, 0.6848, 0.4032], ["O", 0.6294, 0.595, 0.4665], ["O", 0.5502, 0.7723, 0.5676], ["Ti", 0.4314, 0.131, 0.484], ["O", 0.4121, 0.4104, 0.4048], ["O", 0.0234, 0.7312, 0.7529], ["Ti", 0.974, 0.9904, 0.8253], ["Ti", 0.0382, 0.6017, 0.4691], ["Ti", 0.4032, 0.8138, 0.7673], ["O", 0.3451, 0.6433, 0.7284], ["O", 0.6268, 0.3581, 0.2758], ["O", 0.1911, 0.5386, 0.4901], ["Ti", 0.0681, 0.7117, 0.3326], ["Ti", 0.2983, 0.6799, 0.3496], ["Ti", 0.365, 0.6375, 0.5187], ["O", 0.0351, 0.8754, 0.8466], ["O", 0.9063, 0.2145, 0.521], ["O", 0.8479, 0.1635, 0.6845], ["O", 0.1174, 0.8897, 0.3273], ["O", 0.2126, 0.7263, 0.8133], ["Ti", 0.6411, 0.6711, 0.5526], ["O", 0.4434, 0.6938, 0.4312], ["O", 0.9775, 0.1568, 0.7838], ["O", 0.9444, 0.0143, 0.4695], ["O", 0.0929, 0.3591, 0.3249], ["O", 0.4193, 0.8572, 0.3536], ["O", 0.1183, 0.4414, 0.7654], ["O", 0.9297, 0.5935, 0.3916], ["O", 0.6799, 0.0523, 0.577], ["O", 0.7556, 0.3144, 0.3758], ["Ti", 0.9332, 0.32, 0.3615], ["O", 0.3043, 0.628, 0.6008], ["O", 0.0147, 0.7559, 0.4757], ["O", 0.2174, 0.1964, 0.3265], ["O", 0.1961, 0.2977, 0.6835], ["O", 0.0421, 0.5968, 0.5579], ["O", 0.1757, 0.0931, 0.6146], ["Y", 0.6847, 0.3192, 0.7676], ["Ti", 0.9534, 0.301, 0.8036], ["O", 0.1512, 0.2956, 0.4341], ["O", 0.6209, 0.5526, 0.749], ["Y", 0.008, 0.1039, 0.6824], ["O", 0.9042, 0.6978, 0.6182], ["O", 0.9128, 0.9819, 0.3083], ["Ti", 0.8398, 0.032, 0.5306], ["O", 0.5527, 0.607, 0.8678], ["O", 0.1624, 0.3202, 0.5651], ["Ti", 0.5278, 0.8861, 0.4227], ["O", 0.4366, 0.0724, 0.565], ["O", 0.3377, 0.3899, 0.7992], ["O", 0.5676, 0.3035, 0.4681], ["O", 0.5213, 0.8797, 0.8266], ["O", 0.4765, 0.2758, 0.7918], ["O", 0.1818, 0.6751, 0.2875], ["O", 0.0169, 0.3326, 0.8831], ["O", 0.4353, 0.2943, 0.6489], ["Y", 0.5648, 0.6319, 0.3678], ["Ti", 0.8239, 0.9711, 0.3993], ["Y", 0.3477, 0.0467, 0.6616], ["O", 0.0975, 0.6029, 0.6772], ["Ti", 0.2578, 0.0637, 0.3464], ["O", 0.1933, 0.0504, 0.7488], ["Ti", 0.1762, 0.8765, 0.8009], ["H", 0.4884, 0.1955, 0.2946], ["H", 0.0009, 0.0613, 0.3028], ["H", 0.9993, 0.4774, 0.2669], ["H", 0.5952, 0.406, 0.2503], ["H", 0.7429, 0.5145, 0.8751], ["H", 0.0858, 0.421, 0.8968], ["H", 0.1356, 0.2303, 0.8645], ["H", 0.5703, 0.6986, 0.8649]]}, "structure_after_r2scan": {"lattice_angstrom": [[11.424, 0.0, 0.0], [-5.712, 9.894, 0.0], [0.0, 0.0, 21.416]], "sites_fractional": [["W", 0.2179, 0.6989, 0.0758], ["Se", 0.8823, 0.3651, 0.999], ["Se", 0.8821, 0.3644, 0.1542], ["W", 0.3824, 0.0306, 0.0759], ["Se", 0.0506, 0.6995, 0.9982], ["Se", 0.0526, 0.6981, 0.1539], ["W", 0.2166, 0.1978, 0.0775], ["Se", 0.8842, 0.8661, 0.0001], ["Se", 0.8843, 0.864, 0.1566], ["W", 0.3834, 0.5314, 0.0761], ["Se", 0.049, 0.1963, 0.0004], ["Se", 0.0508, 0.1994, 0.156], ["W", 0.5494, 0.8662, 0.0768], ["Se", 0.2161, 0.5306, 0.9984], ["Se", 0.2172, 0.5321, 0.1542], ["W", 0.5499, 0.3644, 0.0759], ["Se", 0.2151, 0.0314, 0.9988], ["Se", 0.2178, 0.0317, 0.1554], ["W", 0.7164, 0.7002, 0.0775], ["Se", 0.3824, 0.3636, 0.9981], ["Se", 0.3847, 0.3659, 0.1547], ["W", 0.8832, 0.0316, 0.0786], ["Se", 0.5506, 0.7006, 0.9994], ["Se", 0.5476, 0.6985, 0.1546], ["W", 0.7158, 0.1974, 0.0764], ["Se", 0.3837, 0.8654, 0.9974], ["Se", 0.3825, 0.8651, 0.1547], ["W", 0.8844, 0.5327, 0.0765], ["Se", 0.5496, 0.1974, 0.9977], ["Se", 0.5484, 0.1964, 0.1534], ["W", 0.0508, 0.8652, 0.0774], ["Se", 0.7179, 0.5347, 0.9994], ["Se", 0.7169, 0.5328, 0.1532], ["W", 0.0495, 0.3644, 0.0769], ["Se", 0.7182, 0.0317, 0.9989], ["Se", 0.7152, 0.0318, 0.1557], ["Y", 0.8242, 0.7004, 0.7116], ["O", 0.2846, 0.0149, 0.8506], ["O", 0.8947, 0.9804, 0.599], ["O", 0.819, 0.5109, 0.495], ["O", 0.6947, 0.9437, 0.4739], ["O", 0.5467, 0.0643, 0.4608], ["O", 0.6477, 0.4199, 0.8569], ["Y", 0.0162, 0.8838, 0.5577], ["Ti", 0.488, 0.9382, 0.5649], ["Ti", 0.2646, 0.4385, 0.7327], ["O", 0.8927, 0.6574, 0.2831], ["O", 0.6868, 0.5301, 0.3739], ["Ti", 0.7687, 0.4628, 0.3277], ["O", 0.6414, 0.672, 0.6439], ["O", 0.8028, 0.76, 0.5195], ["O", 0.4006, 0.1027, 0.3031], ["O", 0.8752, 0.9055, 0.7425], ["O", 0.3852, 0.8209, 0.5031], ["Y", 0.7461, 0.2778, 0.4762], ["Ti", 0.5179, 0.4611, 0.8178], ["O", 0.1707, 0.8518, 0.6104], ["O", 0.5914, 0.1612, 0.6876], ["Ti", 0.4728, 0.4055, 0.4779], ["O", 0.5578, 0.8369, 0.7127], ["Ti", 0.7293, 0.1884, 0.6372], ["Ti", 0.4709, 0.6965, 0.6572], ["O", 0.8483, 0.1456, 0.3864], ["O", 0.3363, 0.5443, 0.33], ["Ti", 0.2813, 0.1496, 0.8124], ["Ti", 0.5607, 0.4635, 0.6576], ["Ti", 0.2679, 0.2621, 0.6011], ["O", 0.9661, 0.4047, 0.4407], ["Y", 0.707, 0.9783, 0.7845], ["O", 0.8016, 0.9231, 0.8607], ["O", 0.7496, 0.185, 0.8063], ["Ti", 0.0802, 0.3482, 0.4978], ["O", 0.7317, 0.4672, 0.6739], ["Ti", 0.8517, 0.7946, 0.2991], ["O", 0.3494, 0.2491, 0.5232], ["O", 0.6855, 0.7111, 0.2797], ["O", 0.1309, 0.1384, 0.8622], ["O", 0.3955, 0.8613, 0.6331], ["O", 0.7772, 0.3342, 0.5834], ["O", 0.824, 0.7911, 0.3878], ["O", 0.3257, 0.9172, 0.7431], ["O", 0.9519, 0.4714, 0.3023], ["Ti", 0.8194, 0.5191, 0.5883], ["Ti", 0.1745, 0.6934, 0.6117], ["Ti", 0.0595, 0.5826, 0.7592], ["Ti", 0.2275, 0.3487, 0.3563], ["O", 0.2864, 0.0519, 0.4286], ["O", 0.6436, 0.8677, 0.3686], ["O", 0.6332, 0.4929, 0.5737], ["O", 0.4299, 0.519, 0.5329], ["O", 0.4135, 0.5053, 0.6703], ["O", 0.8957, 0.4432, 0.7843], ["Ti", 0.8115, 0.6538, 0.4447], ["O", 0.1598, 0.6718, 0.3985], ["O", 0.6211, 0.5922, 0.4655], ["O", 0.5436, 0.7656, 0.5689], ["Ti", 0.4255, 0.1277, 0.4836], ["O", 0.4036, 0.4066, 0.4039], ["O", 0.0137, 0.7209, 0.7507], ["Ti", 0.9565, 0.9749, 0.8257], ["Ti", 0.03, 0.6053, 0.4678], ["Ti", 0.3883, 0.8037, 0.768], ["O", 0.3323, 0.6337, 0.7273], ["O", 0.6265, 0.3617, 0.2735], ["O", 0.1856, 0.5397, 0.4921], ["Ti", 0.0589, 0.697, 0.3261], ["Ti", 0.2962, 0.6836, 0.3476], ["Ti", 0.3616, 0.6368, 0.5178], ["O", 0.02, 0.8618, 0.8442], ["O", 0.8996, 0.216, 0.5209], ["O", 0.8564, 0.1854, 0.684], ["O", 0.1087, 0.8774, 0.3265], ["O", 0.2004, 0.7155, 0.8121], ["Ti", 0.6335, 0.665, 0.5524], ["O", 0.4384, 0.6916, 0.4322], ["O", 0.9564, 0.1394, 0.7848], ["O", 0.9397, 0.0134, 0.4714], ["O", 0.0769, 0.3354, 0.318], ["O", 0.4159, 0.8622, 0.3578], ["O", 0.1047, 0.4295, 0.7632], ["O", 0.922, 0.5993, 0.392], ["O", 0.6756, 0.0465, 0.5822], ["O", 0.7583, 0.3179, 0.3702], ["Ti", 0.932, 0.3207, 0.3626], ["O", 0.2986, 0.6258, 0.6014], ["O", 0.0153, 0.7581, 0.4772], ["O", 0.2124, 0.1883, 0.3288], ["O", 0.1887, 0.2877, 0.6837], ["O", 0.0284, 0.5875, 0.5577], ["O", 0.167, 0.085, 0.6141], ["Y", 0.6708, 0.311, 0.7688], ["Ti", 0.939, 0.2895, 0.8011], ["O", 0.1414, 0.3005, 0.4316], ["O", 0.613, 0.5302, 0.7477], ["Y", 0.9958, 0.0977, 0.6841], ["O", 0.8964, 0.6943, 0.6183], ["O", 0.9107, 0.9873, 0.3146], ["Ti", 0.8351, 0.0337, 0.5316], ["O", 0.557, 0.6107, 0.8599], ["O", 0.1559, 0.3141, 0.5635], ["Ti", 0.5229, 0.8858, 0.4251], ["O", 0.4293, 0.0673, 0.5648], ["O", 0.329, 0.388, 0.7996], ["O", 0.5603, 0.3008, 0.4657], ["O", 0.5053, 0.8757, 0.8273], ["O", 0.4595, 0.2634, 0.7909], ["O", 0.1967, 0.6921, 0.2834], ["O", 0.0076, 0.3203, 0.8801], ["O", 0.4265, 0.287, 0.648], ["Y", 0.5576, 0.6308, 0.3668], ["Ti", 0.8191, 0.9714, 0.401], ["Y", 0.3388, 0.0401, 0.6617], ["O", 0.0836, 0.5898, 0.6757], ["Ti", 0.2497, 0.0534, 0.3454], ["O", 0.1821, 0.0388, 0.748], ["Ti", 0.1632, 0.8649, 0.7999], ["H", 0.4822, 0.1893, 0.294], ["H", 0.9868, 0.073, 0.3021], ["H", 0.9896, 0.4707, 0.262], ["H", 0.5856, 0.4033, 0.2493], ["H", 0.7168, 0.4898, 0.8825], ["H", 0.0763, 0.4096, 0.8929], ["H", 0.1174, 0.2157, 0.8659], ["H", 0.5986, 0.7019, 0.8757]]}, "definitions": "The barrier for holes is the channel's valence edge less the insulator's, and that for electrons is the insulator's conduction edge less the channel's. By our own rule, the glass's valence edge passes over one filled level for every 20 anions, which in oxides usually puts it 0.2 to 0.7 eV under the highest, and with nitrogen can put it further. Its conduction edge passes over up to as many empty levels that are spread over fewer than ten atoms.", "run_times": ["r²SCAN and HSE06 on the channel in our DFT code, 2 runs (3 to 12 atoms): 24 to 45 s each on 16 vCPUs (AMD EPYC, Intel Xeon).", "melt, quench and vibrations of the glass with PET-MAD, 6 runs (116 atoms): 1,840 to 1,941 s each on 4 vCPUs (AMD EPYC).", "r²SCAN relaxation of the glass in our DFT code, 6 runs (116 atoms): 172 to 366 s each on 16 vCPUs (AMD EPYC).", "levels of the glass in our DFT code, once with HSE06 and twice with dielectric-dependent PBE0, 6 runs (116 atoms): 298 to 775 s each on 16 vCPUs (AMD EPYC, Intel Xeon).", "melt and quench of the film with PET-MAD, 16 runs (128 atoms): 1,199 to 2,497 s each on 4 vCPUs (AMD EPYC, Intel Xeon).", "relaxation of the sheet on the film with PET-MAD and D3, 16 runs (164 atoms): 363 to 885 s each on 4 vCPUs (AMD EPYC, Intel Xeon).", "r²SCAN+rVV10 relaxation of the stack in our DFT code, 16 runs (164 atoms): 93 to 292 s each on 16 vCPUs (AMD EPYC, Intel Xeon)."]}